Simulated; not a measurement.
{"formula": "NbFe4In", "space_group": "F-43m", "property": "Bader charges", "method": {"name": "r²SCAN, with Bader's analysis of the density", "program": "our DFT code", "known_error": "In our tests on over 100 crystals, our DFT code's and VASP's mean charges of an element differed by 0.01 e in the median, and by about 0.3 e at most, in perchlorates, where our DFT code's match a calculation with all the electrons."}, "notes": ["A Bader charge is not an oxidation state: in a salt it's usually smaller, and in an alloy it also counts how the atoms share the space.", "Our own script averages the atoms' charges, and gives any maximum of the density on a bond between two like atoms of a non-metal or metalloid to those atoms.", "Electrons between the atoms, as in an electride, count as an atom's unless the density has a maximum there.", "The remaining notes are on the crystal's structure and ground state.", "r²SCAN puts the magnetic metals Cr, Fe and Co too low in energy beside many of their compounds, so one that has been made can seem unstable, most of all where that element is among its competing phases.", "r²SCAN can give a metal moments that are too large, or that the real one lacks, and can choose the wrong order."], "values": {"mean_charges_e": {"Nb": 0.9, "Fe": -0.25, "In": 0.11}, "mean_basin_volumes_Å3": {"Nb": 15.4, "Fe": 12.8, "In": 17.0}}, "structure": {"cell": {"a": 6.946}, "sites": [["Nb", "4a", 0, 0, 0], ["Fe", "16e", 0.6252, 0.6252, 0.6252], ["In", "4c", 0.25, 0.25, 0.25]], "relaxed_in": "r²SCAN", "starting_structure": "a calculated one from the Alexandria database"}, "ground_state": {"method": "r²SCAN", "program": "our DFT code", "energy_above_hull_meV_per_atom": 25, "magnetic_order": "ferrimagnetic"}, "run_times": {"this_property": ["Our DFT code, r²SCAN single point with Bader charges (6 atoms, 1,024 k-points, spin-polarised): 40 s on 4 vCPUs (AMD EPYC)."]}}